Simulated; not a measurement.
{"formula": "Co3Rh4", "space_group": "I4/mmm", "property": "magnetic ground state among collinear orders", "method": {"name": "r²SCAN", "program": "dft", "known_error": "On metals of V to Ni other than oxides and halides in our tests, it told rightly whether a magnet has a net moment or is an antiferromagnet in 82 of 96, made strong magnets' net moments 14% too large on average, and gave moments to 13 of 22 that have no magnetic order. Its competing phases and elements may have used any of our builds. Put on one zero, their energies agreed within 0.13 meV per atom in nine of ten, but about one magnetic run in fifty ended in another state."}, "notes": ["The moments are spins alone, and a site's is that within a sphere whose radius is about 0.4 of its atom's shortest bond.", "A label such as Co1 counts that element's sites, in the structure's order.", "Moments that are too large can reverse the polarisation's sign, as they do in iron.", "r²SCAN puts the magnetic metals Cr, Fe and Co too low in energy beside many of their compounds, so one that has been made can seem unstable, most of all where that element is among its competing phases.", "In our tests r²SCAN made most magnetic metals' net moments too large, a few by over half. A weak moment can be several times too large, and even a large one may not be real."], "caution": "Some of these results are doubtful; see the notes after them.", "structure": {"cell": {"a": 2.718, "c": 24.344}, "sites": [["Co", "2a", 0, 0, 0], ["Co", "4e", 0, 0, 0.2792], ["Rh", "4e", 0, 0, 0.151], ["Rh", "4e", 0, 0, 0.4296]], "relaxed_in": "r²SCAN", "starting_structure": "a calculated one from the Alexandria database"}, "values": {"magnetic_order": "ferromagnetic", "kind_of_order_is_decided_in_this_method": true, "net_moment_μB_per_formula_unit": 9.96, "magnetisation_T": 1.29, "site_moments_μB": {"Co1": 2.28, "Co2": 2.16, "Rh1": 0.94, "Rh2": 0.95}, "spin_polarisation_at_fermi_level_percent": -51, "list_of_orders": [{"order": "parallel spins", "energy_meV_per_magnetic_atom": 0}, {"order": "spins opposed in none of the Co2–Co2 pairs at 2.39 Å, none of the Co2–Rh1 pairs at 2.56 Å and all of the Rh1–Rh2 pairs at 2.75 Å (0.6 μB on Rh)", "energy_meV_per_magnetic_atom": 19.9}, {"order": "spins opposed in all of the Co2–Co2 pairs at 2.39 Å, none of the Co2–Rh1 pairs at 2.56 Å and none of the Rh1–Rh2 pairs at 2.75 Å", "energy_meV_per_magnetic_atom": 218}]}, "ground_state": {"method": "r²SCAN", "program": "dft", "energy_above_hull_meV_per_atom": 60}, "notes_on_the_results": {"notes": ["By their coarse meshes of k-points, the list's energies can be several meV off.", "The polarisation is averaged over about 0.1 eV, and is negative since it favours the minority spin.", "This is the lowest state found from 37 collinear starts. The list's distances and energies, per Co, are from rougher runs with fewer k-points, on the structure relaxed from parallel spins. With the two compared states relaxed and with the full k-points, the best other state lies 10.3 meV per Co higher. The list leaves out further states, from +226 up.", "The ground state leaves out spin–orbit coupling, which is strong on Rh, and can change or remove the moments, and with them the order and any gap."]}}